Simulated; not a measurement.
{"formula": "K3EuGe3O8(OH)2", "space_group": "Pnma", "property": "relaxed structure and formation energy", "method": {"name": "r²SCAN", "program": "dft", "known_error": "On oxides and halides in our tests, it missed measured formation enthalpies by 0.07 eV per atom and volumes by 1% on average. Its competing phases and elements may have used any of our builds. Put on one zero, their energies agreed within 0.13 meV per atom in nine of ten, but about one magnetic run in fifty ended in another state."}, "notes": ["The hull is built from a list of measured and predicted phases of these elements, in the same method. Most of those were relaxed by a learned potential and then loosely by DFT, which in a few left the potential's cell as it was.", "A label such as K1 counts that element's sites, in the structure's order.", "Our list of phases has no other structure of this formula, so none was compared.", "r²SCAN puts Eu's filled 4f levels too high, which narrows the gap of a compound of divalent Eu or closes it, and its volume can be 5% too small. It also binds trivalent Eu too weakly, by about 0.6 eV for each Eu atom beyond its usual error, in our test against measurement.", "Beside the open 4f shell of trivalent Ce, Eu or Yb, the gap in r²SCAN usually opens at the 4f levels, and was 4 to 8 times too narrow in our tests on five oxides.", "r²SCAN can choose the wrong magnetic order, or give one to a crystal that really has none."], "caution": "Some of these results are doubtful; see the notes after them.", "structure": {"cell": {"a": 13.729, "b": 13.684, "c": 6.09}, "sites": [["K", "4c", 0.1287, 0.25, 0.0744], ["K", "8d", 0.1321, 0.0187, 0.4129], ["Eu", "4c", 0.4567, 0.25, 0.9176], ["Ge", "4c", 0.2453, 0.25, 0.5806], ["Ge", "8d", 0.0989, 0.5974, 0.9112], ["O", "4c", 0.1206, 0.25, 0.5697], ["O", "4c", 0.2953, 0.25, 0.839], ["O", "8d", 0.0329, 0.6282, 0.1443], ["O", "8d", 0.0386, 0.6234, 0.6699], ["O", "8d", 0.1318, 0.0296, 0.9161], ["O", "8d", 0.2184, 0.6475, 0.9178], ["H", "8d", 0.0719, 0.0687, 0.8844]], "relaxed_in": "r²SCAN", "before_relaxation": {"source": "a measured one from the Crystallography Open Database", "space_group": "Pnma", "cell": {"a": 13.705, "b": 13.724, "c": 6.105}, "sites": [["K", "4c", 0.131, 0.25, 0.0812], ["K", "8d", 0.1355, 0.0164, 0.4109], ["Eu", "4c", 0.458, 0.25, 0.9127], ["Ge", "4c", 0.245, 0.25, 0.5838], ["Ge", "8d", 0.0989, 0.5993, 0.9091], ["O", "4c", 0.1212, 0.25, 0.5706], ["O", "4c", 0.2949, 0.25, 0.8394], ["O", "8d", 0.0316, 0.6293, 0.1389], ["O", "8d", 0.0411, 0.6256, 0.6669], ["O", "8d", 0.1327, 0.0264, 0.913], ["O", "8d", 0.2183, 0.6486, 0.921], ["H", "8d", 0.0838, 0.0602, 0.8985]]}}, "values": {"formation_energy_eV_per_atom": -1.996, "energy_above_hull_meV_per_atom": 0, "cohesive_energy_eV_per_atom": 4.6, "band_gap_eV": 0.76, "gap_is_direct": false, "least_direct_gap_eV": 0.77, "density_g_per_cm3": 3.77, "volume_Å3_per_atom": 15.05, "magnetic_order": "ferromagnetic", "kind_of_order_is_decided_in_this_method": false, "net_moment_μB_per_formula_unit": 6.0, "dimensions_of_bonding": 3, "is_polar": false, "nearest_neighbours_Å": {"O–H": 1.0, "Ge–O": 1.71, "Eu–O": 2.25, "K–O": 2.7}, "neighbours": {"K1": "11 O at 2.70 to 3.28 Å", "K2": "8 O at 2.71 to 3.31 Å [2 more O at 3.83 to 3.84 Å]", "Eu": "6 O at 2.25 to 2.36 Å [EuO₆ octahedron, angles 85 to 100°]", "Ge1 and Ge2": "4 O at 1.71 to 1.80 Å [GeO₄ tetrahedron, angles 98 to 116°]", "O1": "1 Ge at 1.71 Å, 1 Eu at 2.25 Å and 4 K (1 at 3.02, 1 at 3.08 and 2 at 3.31 Å)", "O2": "1 Ge at 1.72 Å, 1 Eu at 2.27 Å and 1 K at 2.70 Å", "O3": "1 H at 1.66 Å (bonded to another atom), 1 Ge at 1.74 Å, 1 Eu at 2.36 Å and 2 K at 2.93 and 3.08 Å", "O4": "1 Ge at 1.72 Å, 1 Eu at 2.32 Å and 3 K (1 at 2.79, 1 at 2.81 and 1 at 3.27 Å)", "O5": "1 H at 1.00 Å, 1 Ge at 1.80 Å and 4 K at 3.03 to 3.31 Å", "O6": "2 Ge at 1.78 and 1.79 Å (125° apart) and 2 K at 2.71 and 3.28 Å", "H": "1 O at 1.00 Å, facing 1 O at 1.66 Å (O–H···O 174°)"}, "shortest_distances_of_other_pairs_Å": {"Ge–Ge": 3.16, "K–Ge": 3.41, "Eu–Ge": 3.56, "K–K": 3.78, "K–Eu": 3.82}, "lowest_mixture_of_other_formulas": [{"formula": "KEuGe2O6", "space_group": "C2/c", "share_of_atoms": 0.316, "formation_energy_eV_per_atom": -2.266, "structure_is_from": "the Materials Project"}, {"formula": "K3EuGe2O7", "space_group": "P6_3/mmc", "share_of_atoms": 0.274, "formation_energy_eV_per_atom": -2.187, "structure_is_by_analogy": true}, {"formula": "KGeO2(OH)", "space_group": "Cmc2_1", "share_of_atoms": 0.253, "formation_energy_eV_per_atom": -1.727, "structure_is_by_analogy": true}, {"formula": "K2Ge(OH)6", "space_group": "R-3", "share_of_atoms": 0.158, "formation_energy_eV_per_atom": -1.443, "structure_is_from": "OQMD"}], "energy_above_that_mixture_meV_per_atom": -18}, "measured": ["Measured at an unlisted temperature: a = 13.705 Å, b = 13.724 Å and c = 6.105 Å (Wang et al., Inorganic Chemistry, 2012; COD 4329008). The relaxed volume is 0.4% smaller. In the measured cell, the relaxed fractional coordinates put every atom but H within 0.06 Å of its measured place, and every H within 0.22 Å. A measured place of H is often rough, above all where it was found with X-rays, which hardly see H and put it too near the atom that it is bonded to.", "Measured: volume 15.11 Å³/atom (296 K, diffraction)."], "notes_on_the_results": {"notes": ["DFT reaches this structure both by itself and after a learned potential has taken the relaxation's first steps. No distortion of lower symmetry was looked for, except any that an order of spins or orbitals brings, so the crystal may be unstable against one.", "The lowest orders that were compared lie within 1 meV per magnetic atom of each other, so in this method the crystal would order only below about 10 K, if at all, unless other pairs of spins couple more strongly.", "Through its 6 O, Eu shares corners with 6 Ge. Through its 4 O, Ge1 shares corners with 2 Eu and 2 Ge (Ge–O–Ge 125°). Through its 4 O, Ge2 shares corners with 2 Eu and 1 Ge (Ge–O–Ge 125°). That count leaves out K.", "The formation energy is relative to bcc K, distorted bcc Eu (antiferromagnetic in r²SCAN), diamond Ge, O₂ molecules and H₂ molecules.", "The relaxed crystal is itself among the listed phases, and the Materials Project or the COD lists a sample in its space group.", "Its Eu has a moment of about 6 μB, which marks it as trivalent, or nearly so. The real trivalent ion has no moment in its ground state, since its orbital moment, which is left out here, cancels its spin. r²SCAN also puts its one empty majority-spin 4f level at or just above the Fermi level, which closes any real gap or makes it far too narrow.", "The magnetic order is undecided, since the lowest states are too close to rank with confidence.", "The band gap is indirect, from Γ to the zone-boundary point k = (0, 0, 0.5). Both edges of the gap belong to the majority spin. The least direct gap within one spin lies at the zone-boundary point k = (0, 0, 0.5). Here k is in the reciprocal axes of the conventional cell."]}, "run_times": {"relaxation_and_ground_state": ["The learned potential PET-OMat, first guess at the structure, which DFT may not use (76 atoms): 15 s on 4 vCPUs (Intel Xeon).", "r²SCAN single point, 22 runs (spin-polarised): from 18 s (76 atoms, 8 k-points) to 1.9 min (76 atoms, 32 k-points) on 16 vCPUs, summing to 22 min.", "r²SCAN relaxation, 2 runs (76 atoms, spin-polarised): 2.4 min (8 k-points, 7 steps) and 3.2 min (24 k-points, 8 steps) on 16 vCPUs (Intel Xeon).", "r²SCAN single point with band energies, 2 runs (76 atoms, 32 k-points, spin-polarised): 46 s (bands at 8 k-points) and 90 s (bands at 58 k-points) on 16 vCPUs (AMD EPYC).", "Together these used 8.0 vCPU-hours."]}}